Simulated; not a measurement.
{"formula": "Ti5NiSb3", "space_group": "P6_3/mcm", "property": "dilute substitutional solute", "of": {"solute": "In"}, "method": {"name": "r²SCAN supercell, relaxed in a fixed cell and corrected for its strain", "program": "dft", "known_error": "In pure non-magnetic metals, plain r²SCAN missed 22 measured heats of solution by 0.13 eV on average and up to 0.5, 32 changes of volume by 0.6 Å³ and up to 3.8, with transition metals' the worst, and 18 bindings with a vacancy by 0.07 eV and up to 0.2, and all three heats at saturation were 0.3 to 0.7 eV too high; no compound was checked; no magnet was checked in this functional."}, "notes": ["One atom of In took the place of one of Ni or Sb or Ti in an antiferromagnetic supercell of 72 atoms that repeats every 9.8 Å, and the atoms were relaxed in the fixed cell. Each of six unlike sites was calculated.", "An element's sites are numbered in the order in which the structure lists them.", "The values leave out spin–orbit coupling."], "caution": "The crystal's structure or ground state is in some doubt; see the notes after the results.", "structure": {"cell": {"a": 8.149, "c": 5.427}, "sites": [["Ti", "4d", "1/3", "2/3", 0], ["Ti", "6g", 0.259, 0, 0.25], ["Ni", "2b", 0, 0, 0], ["Sb", "6g", 0.6139, 0, 0.25]], "relaxed_in": "r²SCAN", "starting_structure": "a calculated one from the Materials Cloud three-dimensional crystals database, as copied in the data set Massive Atomic Diversity"}, "values": {"replaces": "Ni", "heat_of_solution_from_its_element_eV": 0.03, "chemical_potential_of_the_replaced_atom_for_that_heat_from_its_element_eV": -0.71, "heat_of_solution_at_saturation_eV": 0.22, "change_of_volume_Å3_per_solute_atom": 11.7}, "ground_state": {"method": "r²SCAN", "program": "dft", "energy_above_hull_meV_per_atom": 4, "magnetic_order": "antiferromagnetic", "kind_of_order_is_decided_in_this_method": false}, "notes_on_the_results": {"notes": ["Its heat of solution on Ni is 0.03 eV, counted from tetragonal In (space group I4/mmm). That is for the growth of the host that favours the solute most, with a chemical potential, counted from the element at 0 K, of −0.71 eV for Ni, in equilibrium with solid Ti₁₀Sb₇ (structure by analogy), solid Ti₁₀NiSb₅ (structure by analogy) and solid Ti₃Ni₄Sb₄ from OQMD. The heat would be 0.35 eV on Sb, 0.37 eV on Sb, 1.95 eV on Ti1, 2.07 eV on Ti2 and 2.12 eV on Ti2, in the growth that favours each. At saturation the heat on Ni is 0.22 eV, with chemical potentials, counted from the elements at 0 K, of −0.19 eV for In and −0.71 eV for Ni, in equilibrium with solid Ti₁₀Sb₇ (structure by analogy), solid Ti₁₀NiSb₅ (structure by analogy), solid Ti₃Ni₄Sb₄ from OQMD and solid Ti₂Ni₂InSb from OQMD. That heat depends on how stable solid Ti₁₀Sb₇, solid Ti₁₀NiSb₅, solid Ti₃Ni₄Sb₄ and solid Ti₂Ni₂InSb really are, for which only a predicted structure was used. The higher the heat at saturation, the less dissolves.", "With the In on Ni, relaxing moves the nearest atoms: 6 Ti by 0.17 Å outwards; 2 Ni by 0.08 Å outwards. The In stays on the site, and as nearest neighbours has 6 Ti at 2.68 Å and 2 Ni at 2.79 Å. By the cell's stress and the host's bulk modulus, each atom of In would swell the crystal by 11.7 Å³, or 67% of a mean atom's volume. For the fixed cell's strain, 0.03 eV has been taken off its energy there. For a large misfit, larger cells changed the heats by up to 0.2 eV in our three tests, and may change them by more. The In itself has next to no moment. The cell has a net moment of 0.62 μB.", "On Sb the In would change the volume by +1.4 Å³, and has 9 Ti at 2.81 to 2.96 Å, 2 Sb at 3.24 Å and 2 Ni at 3.25 Å. On Sb it would change the volume by +1.4 Å³, and has 9 Ti at 2.80 to 2.96 Å, 2 Sb at 3.23 Å and 2 Ni at 3.31 Å. On Ti1 it would change the volume by +11.2 Å³, and has 2 Ti at 2.71 Å and 6 Sb at 2.99 Å. On Ti2 it would change the volume by +11.6 Å³, and has 2 Ni at 2.57 Å, 5 Sb at 2.87 to 3.29 Å and 2 Ti at 3.20 Å.", "No site between the atoms was calculated. Each cell was relaxed again after the In had been pushed 0.3 Å off its place, so that no symmetry could hold it. That gained no more than 0.02 eV. A lower form may still have been missed. Zero-point motion and the entropy of vibrations are left out.", "The remaining notes are on the crystal's structure and ground state.", "The magnetic order is undecided, since the lowest states are too close to rank with confidence. DFT often gives a metal weak moments that the real one lacks, so this one's may not be real."]}, "run_times": {"this_property": ["Choice of a supercell: 3 s on 16 vCPUs (AMD EPYC).", "r²SCAN single point, 9 runs (spin-polarised): from 74 s (36 atoms, 240 k-points) to 10 min (72 atoms, 120 k-points) on 16 vCPUs (AMD EPYC), summing to 52 min.", "r²SCAN relaxation in a fixed cell, 18 runs (72 atoms, 16 k-points, spin-polarised): from 92 s (4 steps) to 6.4 min (6 steps) on 16 vCPUs, summing to 58 min.", "Together these used 29 vCPU-hours.", "Its runs, timed or not, include those on the perfect crystal, but not any shared ones behind its elements' energies and its competing phases."]}}